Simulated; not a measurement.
{"formula": "SeBr2", "space_group": "Fd-3m", "property": "optical response and colour of a metal", "method": {"name": "r²SCAN+rVV10", "program": "dft", "known_error": "In our tests on 21 metals, its reflectance near 633 nm missed the measured one by 4 percentage points in the median, but by 19 to 28 in copper, TiN and AuAl₂, and in an earlier test by 38 in VN."}, "notes": ["The spectrum is that of independent particles, without local fields or spin–orbit coupling. The free electrons' damping isn't calculated, but taken as 0.1 eV. The transitions between bands are smeared by 0.1 eV, and their lifetimes, which would smooth peaks and dips, are left out.", "A reflectance is a flat surface's at normal incidence, and the colour is that of its mirror reflection in daylight. They and ε are means over polarisations. The film is free-standing and has that mean ε, and the sunlight is AM1.5G. The sphere is far smaller than the wavelength, and a value for a range is a mean over photon energy. The dip is the lowest clear local minimum from 390 to 750 nm, and its place is only rough."], "caution": "Some of these results are doubtful; see the notes after them.", "values": {"unscreened_plasma_energy_of_free_electrons_eV": null, "lowest_plasmon_eV": null, "interband_onset_eV": 1.0, "reflectance_percent": {"450 nm": 21, "550 nm": 34, "633 nm": 41, "650 nm": 39}, "permittivity_at_633_nm": {"ε1": 3.0, "ε2": 12}, "dip_in_reflectance": {"wavelength_nm": 470, "reflectance_percent": 16}, "interband_ε2": {"0.5 eV": 0.0, "0.75 eV": 0.0, "1 eV": 1.0, "1.25 eV": 6.3, "1.5 eV": 7.9, "2 eV": 12, "3 eV": 5.7, "5 eV": 0.97}, "colour_CIELAB": {"L*": 67, "a*": 6, "b*": 21, "C*": 22}, "sunlight_absorbed_by_an_opaque_piece_percent": 68, "daylight_through_a_10_nm_film_percent": 55, "absorption_of_a_small_sphere_in_water_um2_per_um3": {"400 to 700 nm": 27, "700 to 1350 nm": 4.6}, "mean_interband_ε2_from_800_to_2500_nm": 3.1}, "structure": {"origin_choice": 2, "cell": {"a": 11.889}, "sites": [["Se", "8a", 0.125, 0.125, 0.125], ["Br", "16c", 0, 0, 0]], "relaxed_in": "r²SCAN+rVV10", "starting_structure": "a calculated one from the Open Quantum Materials Database"}, "ground_state": {"method": "r²SCAN+rVV10", "program": "dft", "energy_above_hull_meV_per_atom": 233, "magnetic_order": "none"}, "notes_on_the_results": {"notes": ["In this method it is a semimetal, whose few free carriers depend on how the Fermi level is smeared. Their plasma energy comes out about 0.6 eV, which is too rough to count as a value, and the plasmon gets none either.", "Up to 8 eV, the mean ε₂ of the transitions between bands has local peaks of 12 at 2.0 eV, 5.9 at 3.0 eV, 1.8 at 4.8 eV and 1.8 at 5.8 eV. It first reaches 1 at 1.00 eV.", "Between 0.5 and 5 eV, a small sphere of it in water absorbs with its most prominent peak at 3.76 eV, where its cross-section for each volume is 103 μm² per μm³ and ε is −1.6 + 2.4i. The sphere's plasmon needs ε₁ near −3.5 and a small ε₂.", "The remaining notes are on the crystal's structure and ground state.", "Another structure of this formula, one from the Materials Project in space group P4_2/mnm, whose strongest bonds, judged by their lengths, form chains, lies 75 meV per atom below the crystal.", "In our runs, under 1% of the halogen-rich crystals that began from a measured structure were metals without moments. So the real crystal may distort, split its valences or take moments, and have a gap, though HSE06 seldom opened one in such a metal's own structure."]}, "run_times": {"this_property": ["r²SCAN+rVV10 single point with independent-particle optics (6 atoms, 5×5×5 k-mesh, 136 bands, k·p interpolation between the k-points): 48 s on 4 vCPUs (Intel Xeon)."]}}